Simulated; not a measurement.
{"formula": "Ta8B11", "space_group": "Imm2", "property": "plasma frequency and Fermi velocity", "method": {"name": "r²SCAN", "program": "The DFT code and BoltzTraP2 26.3.1", "known_error": "In our tests on 28 metals, its plasma frequencies missed the measured ones by 13% in the median and were mostly too high, most of all in the magnets Fe and FeSn, at 1.7 and 2.6 times the measured."}, "notes": ["BoltzTraP2 interpolated the bands from 1547 irreducible k-points. The sums over the Fermi surface are at 300 K, without spin–orbit coupling. The plasma frequency is Drude's, unscreened. All electrons are taken to have one mean free path λ, which isn't calculated. Correlations that make electrons heavier are left out."], "structure": {"cell": {"a": 3.257, "b": 6.245, "c": 19.359}, "sites": [["Ta", "2a", 0, 0, 0], ["Ta", "2a", 0, 0, 0.2704], ["Ta", "2b", 0, 0.5, 0.0003], ["Ta", "2b", 0, 0.5, 0.2729], ["Ta", "4d", 0, 0.2456, 0.1355], ["Ta", "4d", 0, 0.2489, 0.4064], ["B", "2a", 0, 0, 0.5898], ["B", "2a", 0, 0, 0.6816], ["B", "2a", 0, 0, 0.8692], ["B", "2b", 0, 0.5, 0.5884], ["B", "2b", 0, 0.5, 0.8666], ["B", "4d", 0, 0.25, 0.7264], ["B", "4d", 0, 0.2497, 0.8178], ["B", "4d", 0, 0.2521, 0.5392]], "relaxed_in": "r²SCAN", "starting_structure": "a calculated one from the Open Quantum Materials Database"}, "values": {"plasma_frequency_eV": 4.16, "rms_fermi_velocity_1e5_m_per_s": 5.47, "resistivity_times_mean_free_path_1e-16_ohm_m2": 16.5, "lowest_plasma_frequency_eV": 3.82, "highest_plasma_frequency_eV": 4.53, "resistivity_times_mean_free_path_along_best_axis_1e-16_ohm_m2": 13.7, "resistivity_times_mean_free_path_along_worst_axis_1e-16_ohm_m2": 18.6}, "ground_state": {"method": "r²SCAN", "program": "dft", "energy_above_hull_meV_per_atom": 18, "magnetic_order": "none"}, "notes_on_the_results": {"notes": ["The plasma frequency is 4.53 eV along b, 4.09 along a and 3.82 along c, with a root mean square of 4.16.", "The resistivity times λ is 13.7 × 10⁻¹⁶ Ω m² along b, 18.1 along a and 18.6 along c, with a harmonic mean of 16.5."]}, "run_times": {"this_property": ["r²SCAN single point with band energies, 8 runs (19 atoms, 288 k-points): from 13 s (bands at 76 k-points) to 51 s (bands at 773 k-points) on 16 vCPUs (AMD EPYC), summing to 4.4 min.", "BoltzTraP2, band interpolation and Boltzmann transport, 4 runs (19 atoms): from 3 s (5 bands, 76 irreducible k-points) to 12 s (6 bands, 1,547 irreducible k-points) on 4 vCPUs (AMD EPYC), summing to 24 s.", "Together these used 72 vCPU-minutes."]}}